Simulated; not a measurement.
{"title": "Solution and diffusion of B in amorphous WSi₂", "host": "amorphous WSi₂", "guest": "B", "method": "Plane-wave PAW DFT in VASP 6.6.1, as means over periodic cells of 100 to 120 atoms that learned potentials quenched. The learned potential PET-MAD-S 1.6 mapped the guest's sites and hops. r²SCAN chose among them, and relaxed the lowest site and the highest saddle. PBEsol and RPBE are single points on those structures, scaled to their own volumes of the host, and may themselves prefer others. The searches, relaxations and vibrations used 400 eV, the k-point (¼, ¼, ¼), Gaussian smearing of 0.15 eV and, for most elements, cheaper PAW files. The final single points used 500 eV, a shifted 2×2×2 mesh and smearing of 0.1 eV, extrapolated to none, with the files B_GW, Si, W_sv. Atoms were moved without spin. r²SCAN's final run was repeated from starting moments for the glass alone, and for another structure if that or a rough test of its own gained over 0.01 eV. The lower counts, and the other methods have no spin. r²SCAN favours moments, so a few μB in a cell needn't mean that the real glass is magnetic. The potential's own forces on the glass alone were subtracted from it, and we added weak springs against the glass's rearrangements, which it puts too low. Sites and tops were ranked by DFT's single points, less the potential's estimate of their further relaxation, and it also chose the steps of DFT's relaxations. The highest saddle was converged on DFT's forces, has a negative curvature along its mode, and was relaxed to both sides. The energies of the other sites and tops are r²SCAN's single points at structures that the potential relaxed, and so are too high, and can lie over the converged saddle. The chain's neighbours and jumps are all the potential's, and its sample of places is spread evenly over the potential's ranking.", "lab_check": "This sort of case hasn't been checked against measurements. For H in metallic glasses, the same calculation mostly gave barriers that were too high, by 30 to 80%, and too low a D.", "known_errors": "Six cells with H, O or F were repeated in r²SCAN in four ways: on a 3×3×3 mesh, at 600 eV with more exact PAW files, relaxed on the final settings, and in a second program (our DFT code). The activation energy of diffusion moved by at most 0.08 eV or 6%, and the solution energy by at most 0.03 eV or 14% for H, and 0.11 eV or 3% for O and F. The search can err by more. A harder map, from another seed, changed neither energy in three cells with H. In six with O or F it left the solution energy alone, and changed the activation energy by −7 to +3%, or once by −13% through a fall of the glass's own. In three with Cl it moved the solution energy by −0.9 to +0.2 eV (up to 70%), and the activation energy by −8 to +39%. Relaxing four more sites in DFT gave a lower total energy in 2 of 12 cells with O or F, by 8 and 24% of the activation energy, perhaps through falls of the glass's own. No other guest had these tests. They came before a further search, with the guest in each host atom's place, which a cell names if it had it. Between the cells of one glass, the activation energy of diffusion has a standard deviation of about 15%. The solution energy's is 0.06 eV for H in alloys and 0.2 eV in nitrides and carbides (of a typical 0.4 eV), 0.2 to 0.3 eV for N, O and F (about 10%), 0.3 to 0.4 eV for B, C and Cl (35 to 50%), and 0.2, 0.45 and 0.7 eV for He, S and Ar (about 20%). Br's is 0.7 eV, as large as its typical value. A smaller difference between two hosts may be chance.", "the_host": {"cells": "3 periodic cells with no surface, chosen from four or five for a low energy and no strong Bragg peak, though so small a cell can be partly ordered or demixed. Learned potentials quenched them from the melt (NEP89, under 1 GPa, at about 2 and 10 K/ps). The learned PET-MAD-S 1.6 annealed each briefly and kept whichever of 580 or more local disturbances, swaps of unlike atoms among them, lowered it, and r²SCAN relaxed it to about zero stress, in our DFT code, which also gave its density and modulus. Such a glass can still settle further, and a deposited film can be more porous, less pure or crystalline.", "atoms_in_a_cell": {"Si": 72, "W": 36}, "density_g_cm3": 9.02, "rough_bulk_modulus_GPa": 180.0}, "definitions": "The guest is one added, neutral atom in a cell of fixed size. No atom is taken out, so a slow reaction with the film could end lower. Its solution energy is that of the lowest site found, over the glass and one atom's share of α-rhombohedral B, in the same method. The activation energy of permeation is that of the highest saddle on the lowest chain of hops found that repeats without end, in whichever direction is easiest, from the same zero, and can be negative. That of diffusion is the difference of the two. Both are for a dilute guest that has found the lowest site, with no pores, surfaces or other guests, and none of the three includes vibrations. A chain restores the glass once in each period, so any easier way that leaves it changed, as by trading places with its atoms, is missed. Sites at which the potential shows that the glass has had a fall of its own aren't used. Where DFT still finds that the glass's moves at the site or the saddle lower it without the guest, that energy counts from the lower glass. The guest's own damage can hide such a fall, and none is taken out of the total energies of the chain and the other places. Vibrations are the guest's own, harmonic, with the host held, and at the saddle the two highest count. All three can be real there, since the unstable mode also moves the host. A zero-point term is to be added to its energy. D can be off by several orders of magnitude, and by most when cold. It's the chain's mean squared jump times the quantum harmonic rate from the lowest site over the highest saddle, with no tunnelling, no other sites filled and no other saddles. Its mean over the cells is geometric. A partial volume comes from the rise in pressure and the host's rough bulk modulus, and so does the estimated change at a relaxed volume, which isn't included in any value. Neighbours are at most 15% farther than the nearest atom, or 28% once each distance is divided by the sum of the two covalent radii. atoms_near gives the x, y and z from the guest, in Å, of the atoms within 3.4 Å. Charges are Bader's.", "means_over_the_cells": {"solution_energy_eV": {"r²SCAN": -0.17, "PBEsol": -0.11, "RPBE": -0.11}, "activation_energy_of_permeation_eV": {"r²SCAN": 1.85, "PBEsol": 1.76, "RPBE": 1.7}, "activation_energy_of_diffusion_eV": {"r²SCAN": 2.02, "PBEsol": 1.88, "RPBE": 1.81}, "zero-point_terms_eV": {"r²SCAN": {"activation_energy_of_diffusion": -0.02}}, "log10_of_D_in_m²_per_s": {"25 °C": {"r²SCAN": -40.7, "PBEsol": -38.3, "RPBE": -37.2, "spread": 3.5}, "100 °C": {"r²SCAN": -33.9, "PBEsol": -32.0, "RPBE": -31.1, "spread": 2.8}, "400 °C": {"r²SCAN": -21.8, "PBEsol": -20.7, "RPBE": -20.2, "spread": 1.5}}}, "methods_agree_on_the_sign_of": {"solution_energy": true, "activation_energy_of_permeation": true}, "methods'_spread_as_a_%_of_the_activation_energy_of_diffusion": 10, "by_cell": {"cell 1": {"search": "On the potential, 220 starts, 100 shakes of the lower sites and 384 rough paths gave sites at 154 places over 1 Å apart, and 22 saddles. No saddles were found to join 3 of the paths that were refined, which count by their highest points. In its further search for the lowest site, 540 starts had the guest in a host atom's place, and that atom in a hole beside it.", "solution_energy_eV": {"r²SCAN": -0.34, "PBEsol": -0.09, "RPBE": -0.17}, "activation_energy_of_permeation_eV": {"r²SCAN": 1.61, "PBEsol": 1.53, "RPBE": 1.51}, "activation_energy_of_diffusion_eV": {"r²SCAN": 1.95, "PBEsol": 1.63, "RPBE": 1.68}, "r²SCAN": {"lowest_site": {"neighbours_Å": "Si 1.97, Si 2.04, Si 2.10, W 2.24, W 2.25, W 2.32", "charge_e": -1.54, "cell's_moment_μB": {"with_the_guest": 0.0, "glass_alone": 0.0}, "wavenumbers_per_cm": "486, 631, 686", "partial_volume_Å³": 8.7, "estimated_change_at_a_relaxed_volume_eV": -0.04, "host's_largest_move_Å": "Si 0.98", "without_the_guest": "the glass relaxes to another state, at +0.07 eV on the searches' settings", "atoms_near": "Si 0.57 -1.06 -1.57; Si 1.97 0.51 0.15; Si -1.39 0.53 1.48; W -0.03 2.23 0.18; W -1.08 -1.88 0.60; W -1.33 0.39 -1.86; Si 1.27 -2.30 1.82; Si -2.63 2.01 -0.26; Si -3.29 -0.57 0.27; Si 0.90 1.20 -3.04"}, "highest_saddle": {"neighbours_Å": "Si 2.07, Si 2.10, Si 2.11, Si 2.16, W 2.18", "charge_e": -1.26, "cell's_moment_μB": {"with_the_guest": 0.0, "glass_alone": 0.0}, "wavenumbers_per_cm": "102i, 419, 653", "partial_volume_Å³": 6.7, "estimated_change_at_a_relaxed_volume_eV": -0.02, "host's_largest_move_Å": "Si 0.39", "without_the_guest": "the glass relaxes back", "atoms_near": "Si 1.43 1.48 -0.23; Si 0.60 -1.20 1.61; Si 1.45 -0.53 -1.44; Si -1.74 -0.69 -1.07; W -1.72 0.09 1.33; Si -1.80 2.06 -0.20; W -0.09 2.50 1.50; W -1.25 -2.63 0.53; W 2.97 -0.50 0.71; W -0.11 -2.27 -2.14; Si 1.84 1.13 2.34"}, "total_energies_over_the_lowest_site's_on_the_searches'_settings_eV": {"an_even_sample_of_the_places": [["3 Si, 3 W", 1.49], ["3 Si, 3 W", 1.64], ["3 Si, 4 W", 1.66], ["2 Si, 3 W", 1.53], ["3 Si, 2 W", 1.97], ["4 Si, 3 W", 1.53], ["3 Si, 2 W", 1.74], ["3 Si, 3 W", 2.2], ["2 Si, 3 W", 2.28], ["2 Si, 3 W", 2.92]], "one_period_of_the_chain": [{"from": "4 Si, 3 W", "site_eV": 1.38, "jump_Å": 1.5, "through": "4 Si, 1 W", "converged_saddle_eV": 1.96}, {"from": "3 Si, 2 W", "site_eV": 1.96, "jump_Å": 1.6, "through": "2 Si, 2 W", "top_eV": 2.04}, {"from": "3 Si, 4 W", "site_eV": 1.19, "jump_Å": 2.0, "through": "3 Si, 2 W", "top_eV": 1.51}, {"from": "4 Si, 2 W", "site_eV": 1.29, "jump_Å": 0.4, "through": "4 Si, 2 W", "rough_path's_top_eV": 0.89}, {"from": "4 Si, 2 W", "site_eV": 0.79, "jump_Å": 1.4, "through": "4 Si, 1 W", "rough_path's_top_eV": 1.58}, {"from": "3 Si, 2 W", "site_eV": 0.65, "jump_Å": 0.2, "through": "3 Si, 2 W", "top_eV": 0.72}, {"from": "3 Si, 2 W", "site_eV": 0.49, "jump_Å": 1.4, "through": "4 Si, 3 W", "top_eV": 1.5}, {"from": "5 Si, 2 W", "site_eV": 1.4, "jump_Å": 1.2, "through": "4 Si, 2 W", "top_eV": 1.42}, {"from": "3 Si, 2 W", "site_eV": 1.3, "jump_Å": 1.3, "saddle": "none on the potential"}, {"from": "2 Si, 2 W", "site_eV": 1.46, "jump_Å": 1.6, "through": "4 Si, 3 W", "top_eV": 2.13}, {"from": "4 Si, 3 W", "site_eV": 1.63, "jump_Å": 0.0, "saddle": "none on the potential"}, {"from": "4 Si, 3 W", "site_eV": 1.59, "jump_Å": 2.0, "through": "3 Si, 2 W", "top_eV": 1.96}, {"from": "4 Si, 4 W", "site_eV": 0.59, "jump_Å": 1.4, "through": "2 Si, 2 W", "top_eV": 1.16}, {"from": "4 Si, 2 W", "site_eV": 1.17, "jump_Å": 1.3, "through": "3 Si, 2 W", "top_eV": 1.1}, {"from": "3 Si, 3 W", "site_eV": 0.71, "jump_Å": 2.3, "through": "2 Si, 3 W", "top_eV": 1.58}, {"from": "3 Si, 3 W", "site_eV": 1.5, "jump_Å": 1.6, "through": "3 Si, 2 W", "top_eV": 1.67}, {"from": "5 Si, 2 W", "site_eV": 1.19, "jump_Å": 2.1, "through": "3 Si, 3 W", "top_eV": 1.68}, {"from": "3 Si, 3 W", "site_eV": 1.16, "jump_Å": 1.5, "through": "2 Si, 3 W", "top_eV": 1.68}]}}}, "cell 2": {"search": "On the potential, 220 starts, 100 shakes of the lower sites and 800 rough paths gave sites at 166 places over 1 Å apart, and 117 saddles. No saddles were found to join 14 of the paths that were refined, which count by their highest points. In its further search for the lowest site, 540 starts had the guest in a host atom's place, and that atom in a hole beside it.", "solution_energy_eV": {"r²SCAN": 0.06, "PBEsol": 0.09, "RPBE": 0.09}, "activation_energy_of_permeation_eV": {"r²SCAN": 1.76, "PBEsol": 1.67, "RPBE": 1.66}, "activation_energy_of_diffusion_eV": {"r²SCAN": 1.7, "PBEsol": 1.59, "RPBE": 1.57}, "r²SCAN": {"lowest_site": {"neighbours_Å": "Si 1.99, Si 2.03, Si 2.04, Si 2.14, W 2.27, W 2.29", "charge_e": -1.9, "cell's_moment_μB": {"with_the_guest": 0.0, "glass_alone": 0.0}, "wavenumbers_per_cm": "461, 637, 698", "partial_volume_Å³": 6.4, "estimated_change_at_a_relaxed_volume_eV": -0.05, "host's_largest_move_Å": "Si 1.08", "without_the_guest": "the glass relaxes to another state, at -0.15 eV on the searches' settings", "atoms_near": "Si -1.13 1.40 0.86; Si 0.95 -0.16 1.79; Si 0.81 -0.72 -1.73; Si -0.57 -2.04 0.29; W 1.93 1.18 -0.10; W -2.01 -0.33 -1.05; Si 0.47 2.03 -1.92; Si 1.82 -2.48 0.76"}, "highest_saddle": {"neighbours_Å": "Si 1.96, Si 2.03, W 2.16, W 2.28, W 2.50", "charge_e": -1.13, "cell's_moment_μB": {"with_the_guest": 0.0, "glass_alone": 0.0}, "wavenumbers_per_cm": "177i, 548, 755", "partial_volume_Å³": 7.3, "estimated_change_at_a_relaxed_volume_eV": -0.04, "host's_largest_move_Å": "Si 1.11", "without_the_guest": "the glass relaxes back", "atoms_near": "Si 1.16 0.78 1.38; Si -0.15 -1.47 -1.39; W -1.13 0.80 -1.66; W 0.72 -1.96 0.93; Si 1.43 1.10 -1.68; W -1.14 1.88 1.20; Si -2.80 0.20 0.12; Si -1.58 -1.63 2.16; W 3.15 0.04 0.21; Si -0.32 3.04 -0.85; W -2.28 -2.35 -0.26; W 0.17 -0.22 3.37"}, "total_energies_over_the_lowest_site's_on_the_searches'_settings_eV": {"an_even_sample_of_the_places": [["6 Si, 1 W", 0.32], ["2 Si, 5 W", 1.29], ["3 Si, 4 W", 1.19], ["3 Si, 4 W", 1.76], ["4 Si, 2 W", 1.28], ["2 Si, 3 W", 1.81], ["4 Si, 3 W", 1.47], ["2 Si, 5 W", 1.21], ["4 Si, 3 W", 1.86], ["3 Si, 3 W", 1.97]], "one_period_of_the_chain": [{"from": "3 Si, 4 W", "site_eV": 1.19, "jump_Å": 2.1, "through": "2 Si, 3 W", "converged_saddle_eV": 1.82}, {"from": "3 Si, 4 W", "site_eV": 1.51, "jump_Å": 0.3, "through": "4 Si, 4 W", "top_eV": 1.48}, {"from": "4 Si, 4 W", "site_eV": 1.25, "jump_Å": 1.4, "through": "4 Si, 3 W", "top_eV": 1.54}, {"from": "2 Si, 5 W", "site_eV": 1.21, "jump_Å": 1.4, "through": "2 Si, 4 W", "top_eV": 1.82}, {"from": "4 Si, 3 W", "site_eV": 1.86, "jump_Å": 0.8, "through": "4 Si, 2 W", "top_eV": 1.84}, {"from": "3 Si, 2 W", "site_eV": 1.78, "jump_Å": 0.6, "through": "3 Si, 2 W", "top_eV": 1.74}, {"from": "3 Si, 3 W", "site_eV": 1.49, "jump_Å": 0.0, "saddle": "none on the potential"}, {"from": "3 Si, 3 W", "site_eV": 1.6, "jump_Å": 0.1, "through": "3 Si, 3 W", "top_eV": 1.66}, {"from": "3 Si, 3 W", "site_eV": 1.28, "jump_Å": 2.3, "through": "2 Si, 2 W", "top_eV": 1.96}, {"from": "3 Si, 3 W", "site_eV": 1.19, "jump_Å": 0.4, "through": "3 Si, 3 W", "top_eV": 1.21}, {"from": "3 Si, 3 W", "site_eV": 1.04, "jump_Å": 1.4, "through": "2 Si, 3 W", "top_eV": 1.74}, {"from": "3 Si, 3 W", "site_eV": 1.69, "jump_Å": 0.5, "through": "3 Si, 3 W", "top_eV": 1.71}, {"from": "4 Si, 4 W", "site_eV": 1.71, "jump_Å": 0.3, "through": "3 Si, 4 W", "top_eV": 1.7}, {"from": "4 Si, 3 W", "site_eV": 1.55, "jump_Å": 0.9, "through": "3 Si, 3 W", "top_eV": 1.57}, {"from": "3 Si, 4 W", "site_eV": 1.42, "jump_Å": 1.1, "through": "1 Si, 4 W", "top_eV": 1.68}, {"from": "2 Si, 4 W", "site_eV": 1.68, "jump_Å": 1.5, "through": "2 Si, 4 W", "top_eV": 1.77}, {"from": "4 Si, 2 W", "site_eV": 1.24, "jump_Å": 0.3, "through": "4 Si, 2 W", "top_eV": 1.28}, {"from": "4 Si, 2 W", "site_eV": 1.17, "jump_Å": 0.6, "through": "3 Si, 2 W", "top_eV": 1.36}, {"from": "4 Si, 2 W", "site_eV": 1.51, "jump_Å": 1.8, "through": "2 Si, 2 W", "top_eV": 1.98}, {"from": "4 Si, 3 W", "site_eV": 1.46, "jump_Å": 0.2, "through": "3 Si, 3 W", "top_eV": 1.53}, {"from": "4 Si, 3 W", "site_eV": 1.27, "jump_Å": 1.0, "through": "3 Si, 3 W", "top_eV": 1.64}, {"from": "4 Si, 3 W", "site_eV": 1.56, "jump_Å": 2.2, "through": "3 Si, 1 W", "rough_path's_top_eV": 1.82}, {"from": "5 Si, 1 W", "site_eV": 1.22, "jump_Å": 1.0, "through": "3 Si, 1 W", "top_eV": 1.48}, {"from": "2 Si, 1 W", "site_eV": 1.53, "jump_Å": 1.2, "through": "2 Si, 1 W", "top_eV": 1.94}, {"from": "4 Si, 1 W", "site_eV": 1.81, "jump_Å": 1.0, "through": "4 Si, 1 W", "top_eV": 1.8}, {"from": "5 Si, 1 W", "site_eV": 1.52, "jump_Å": 1.4, "through": "3 Si, 1 W", "top_eV": 1.91}, {"from": "4 Si, 1 W", "site_eV": 1.45, "jump_Å": 0.8, "through": "4 Si, 1 W", "top_eV": 1.92}, {"from": "4 Si, 1 W", "site_eV": 1.86, "jump_Å": 1.2, "through": "4 Si, 2 W", "top_eV": 1.98}, {"from": "2 Si, 2 W", "site_eV": 2.05, "jump_Å": 1.2, "through": "4 Si, 2 W", "top_eV": 2.06}, {"from": "5 Si, 3 W", "site_eV": 1.54, "jump_Å": 0.2, "through": "4 Si, 3 W", "top_eV": 1.54}, {"from": "4 Si, 3 W", "site_eV": 1.45, "jump_Å": 1.6, "through": "4 Si, 3 W", "top_eV": 1.54}, {"from": "3 Si, 3 W", "site_eV": 0.74, "jump_Å": 1.8, "through": "4 Si, 2 W", "top_eV": 1.58}, {"from": "6 Si, 1 W", "site_eV": 0.32, "jump_Å": 1.7, "through": "3 Si, 1 W", "top_eV": 1.54}, {"from": "4 Si, 2 W", "site_eV": 0.92, "jump_Å": 2.2, "through": "4 Si, 3 W", "top_eV": 1.76}, {"from": "2 Si, 3 W", "site_eV": 0.96, "jump_Å": 0.6, "through": "2 Si, 3 W", "top_eV": 1.03}, {"from": "3 Si, 3 W", "site_eV": 0.92, "jump_Å": 2.1, "through": "2 Si, 4 W", "rough_path's_top_eV": 1.75}, {"from": "3 Si, 3 W", "site_eV": 1.78, "jump_Å": 1.9, "through": "2 Si, 4 W", "top_eV": 1.75}, {"from": "3 Si, 3 W", "site_eV": 1.06, "jump_Å": 1.1, "through": "4 Si, 3 W", "top_eV": 1.26}, {"from": "5 Si, 2 W", "site_eV": 1.11, "jump_Å": 1.5, "saddle": "none on the potential"}, {"from": "3 Si, 3 W", "site_eV": 1.3, "jump_Å": 0.1, "through": "3 Si, 3 W", "top_eV": 1.32}, {"from": "3 Si, 3 W", "site_eV": 1.32, "jump_Å": 1.9, "through": "1 Si, 3 W", "top_eV": 1.58}, {"from": "2 Si, 3 W", "site_eV": 1.31, "jump_Å": 0.8, "through": "2 Si, 3 W", "top_eV": 1.36}, {"from": "3 Si, 3 W", "site_eV": 1.06, "jump_Å": 1.1, "through": "4 Si, 2 W", "top_eV": 0.99}, {"from": "4 Si, 2 W", "site_eV": 0.93, "jump_Å": 1.5, "through": "5 Si, 3 W", "top_eV": 1.17}, {"from": "4 Si, 2 W", "site_eV": 0.5, "jump_Å": 1.4, "through": "4 Si, 1 W", "top_eV": 1.7}, {"from": "4 Si, 2 W", "site_eV": 1.59, "jump_Å": 0.2, "through": "4 Si, 2 W", "rough_path's_top_eV": 1.76}, {"from": "4 Si, 3 W", "site_eV": 1.44, "jump_Å": 1.8, "through": "3 Si, 3 W", "top_eV": 1.9}]}}}, "cell 3": {"search": "On the potential, 220 starts, 100 shakes of the lower sites and 763 rough paths gave sites at 157 places over 1 Å apart, and 58 saddles. No saddles were found to join 22 of the paths that were refined, which count by their highest points. In its further search for the lowest site, 540 starts had the guest in a host atom's place, and that atom in a hole beside it.", "solution_energy_eV": {"r²SCAN": -0.23, "PBEsol": -0.34, "RPBE": -0.26}, "activation_energy_of_permeation_eV": {"r²SCAN": 2.17, "PBEsol": 2.08, "RPBE": 1.94}, "activation_energy_of_diffusion_eV": {"r²SCAN": 2.4, "PBEsol": 2.42, "RPBE": 2.19}, "r²SCAN": {"lowest_site": {"neighbours_Å": "Si 2.20, W 2.23, Si 2.37, Si 2.37, W 2.39, W 2.41, W 2.45", "charge_e": -0.79, "cell's_moment_μB": {"with_the_guest": 0.0, "glass_alone": 0.0}, "wavenumbers_per_cm": "245, 384, 611", "partial_volume_Å³": 6.3, "estimated_change_at_a_relaxed_volume_eV": -0.03, "host's_largest_move_Å": "W 2.23", "without_the_guest": "the glass relaxes to another state, at +0.04 eV on the searches' settings, and with only some of those moves to one at -0.13", "atoms_near": "Si 0.04 2.20 0.05; W 1.17 -1.77 0.67; Si 1.89 0.54 1.33; Si -1.10 -1.25 1.69; W -1.95 1.02 0.94; W -1.57 -1.67 -0.77; W 1.26 -0.98 -1.86; Si 2.07 1.29 -1.17; Si -0.86 -0.26 -2.90; Si -2.68 0.46 -1.43; Si -0.32 2.14 2.61"}, "highest_saddle": {"neighbours_Å": "Si 1.96, W 2.08, W 2.13, W 2.18", "charge_e": -1.07, "cell's_moment_μB": {"with_the_guest": 0.0, "glass_alone": 0.0}, "wavenumbers_per_cm": "205i, 628, 799", "partial_volume_Å³": 14.2, "estimated_change_at_a_relaxed_volume_eV": -0.1, "host's_largest_move_Å": "Si 0.47", "without_the_guest": "the glass relaxes back", "atoms_near": "Si -0.03 1.66 1.04; W 0.11 -1.60 -1.32; W 2.13 0.02 0.04; W -1.58 -0.73 1.31; Si 0.58 -2.14 1.20; Si 1.10 1.34 -1.91; Si -2.33 -0.81 -1.11; Si -2.53 1.39 0.66"}, "total_energies_over_the_lowest_site's_on_the_searches'_settings_eV": {"an_even_sample_of_the_places": [["3 Si, 3 W", 1.17], ["3 Si, 3 W", 1.6], ["3 Si, 2 W", 1.75], ["4 Si, 3 W", 2.19], ["4 Si, 3 W", 2.47], ["3 Si, 3 W", 2.01], ["4 Si, 2 W", 2.06], ["3 Si, 2 W", 2.03], ["2 Si, 4 W", 2.65], ["3 Si, 2 W", 3.05]], "one_period_of_the_chain": [{"from": "2 Si, 3 W", "site_eV": 2.95, "jump_Å": 1.2, "through": "1 Si, 3 W", "converged_saddle_eV": 2.54}, {"from": "2 Si, 3 W", "site_eV": 2.06, "jump_Å": 2.0, "through": "3 Si, 5 W", "rough_path's_top_eV": 1.93}, {"from": "2 Si, 5 W", "site_eV": 1.84, "jump_Å": 0.8, "through": "3 Si, 4 W", "rough_path's_top_eV": 1.66}, {"from": "3 Si, 3 W", "site_eV": 1.31, "jump_Å": 1.8, "through": "3 Si, 5 W", "rough_path's_top_eV": 1.69}, {"from": "3 Si, 3 W", "site_eV": 0.71, "jump_Å": 1.3, "through": "3 Si, 4 W", "rough_path's_top_eV": 1.5}, {"from": "3 Si, 5 W", "site_eV": 1.22, "jump_Å": 1.2, "saddle": "none on the potential"}, {"from": "1 Si, 4 W", "site_eV": 0.72, "jump_Å": 1.0, "through": "2 Si, 3 W", "top_eV": 1.62}, {"from": "3 Si, 3 W", "site_eV": 1.17, "jump_Å": 1.7, "through": "4 Si, 4 W", "top_eV": 1.45}, {"from": "1 Si, 4 W", "site_eV": 0.64, "jump_Å": 1.0, "saddle": "none on the potential"}, {"from": "1 Si, 3 W", "site_eV": 1.21, "jump_Å": 1.1, "through": "1 Si, 3 W", "top_eV": 1.28}, {"from": "3 Si, 4 W", "site_eV": 0.83, "jump_Å": 1.7, "through": "3 Si, 3 W", "top_eV": 1.64}, {"from": "4 Si, 3 W", "site_eV": 1.16, "jump_Å": 3.4, "through": "4 Si, 1 W", "top_eV": 2.33}, {"from": "4 Si, 2 W", "site_eV": 1.78, "jump_Å": 2.3, "through": "2 Si, 2 W", "top_eV": 2.33}, {"from": "3 Si, 3 W", "site_eV": 1.57, "jump_Å": 0.2, "through": "3 Si, 3 W", "top_eV": 1.88}, {"from": "3 Si, 3 W", "site_eV": 1.84, "jump_Å": 1.4, "through": "2 Si, 3 W", "top_eV": 1.97}, {"from": "2 Si, 5 W", "site_eV": 1.44, "jump_Å": 2.4, "through": "3 Si, 2 W", "rough_path's_top_eV": 2.19}, {"from": "2 Si, 4 W", "site_eV": 0.65, "jump_Å": 0.0, "through": "2 Si, 4 W", "top_eV": 0.61}, {"from": "2 Si, 4 W", "site_eV": 0.5, "jump_Å": 1.1, "through": "3 Si, 3 W", "top_eV": 0.82}, {"from": "3 Si, 4 W", "site_eV": 0.83, "jump_Å": 0.3, "through": "3 Si, 4 W", "top_eV": 0.93}, {"from": "3 Si, 4 W", "site_eV": 1.03, "jump_Å": 1.2, "saddle": "none in DFT"}]}}}}, "doubts": ["Some of these results are doubtful; see the notes after them."], "notes_on_the_results": {"doubts": ["In cell 2, some or all of the glass's moves at the lowest site lead, without the guest, to a state 0.12 eV lower in r²SCAN. That energy counts from the lower glass, and the values that rest on it are unsure by as much.", "In cell 3, some or all of the glass's moves at the lowest site lead, without the guest, to a state 0.14 eV lower in r²SCAN. That energy counts from the lower glass, and the values that rest on it are unsure by as much.", "In cell 3, at the lowest site one of the host's W atoms has moved 2.2 Å, to another place. The search can miss lower sites of that sort, and the way to this one wasn't calculated."]}, "run_times": ["r²SCAN relaxation of the glass alone, in VASP, 3 runs (108 atoms): 254 to 486 s each on 16 vCPUs (AMD EPYC).", "a map of the guest's sites and hops on the learned potential PET-MAD-S 1.6, 3 runs (109 atoms): 3,272 to 8,765 s each on 32 vCPUs (AMD EPYC, Intel Xeon).", "r²SCAN single points, relaxations and vibrations at the guest's sites, in VASP, 6 runs (109 atoms): 353 to 1,461 s each on 32 vCPUs (AMD EPYC, Intel Xeon).", "final r²SCAN single point without spin, in VASP, 12 runs (108 to 109 atoms): 539 to 954 s each on 32 vCPUs (AMD EPYC, Intel Xeon).", "final r²SCAN single point with spin, in VASP, 3 runs (108 atoms): 1,522 to 1,718 s each on 32 vCPUs (AMD EPYC, Intel Xeon).", "r²SCAN single points with and without spin, in VASP, 9 runs (108 to 109 atoms): 374 to 524 s each on 16 vCPUs (AMD EPYC, Intel Xeon).", "final PBEsol single point without spin, in VASP, 12 runs (108 to 109 atoms): 222 to 397 s each on 32 vCPUs (AMD EPYC, Intel Xeon).", "final RPBE single point without spin, in VASP, 12 runs (108 to 109 atoms): 359 to 526 s each on 32 vCPUs (AMD EPYC, Intel Xeon).", "r²SCAN relaxation of the glass with its guest taken out, in VASP, 17 runs (108 atoms): 358 to 1,276 s each on 16 vCPUs (AMD EPYC, Intel Xeon).", "r²SCAN single points, saddles and vibrations along the guest's chains of hops, in VASP, 3 runs (109 atoms): 3,923 to 8,405 s each on 32 vCPUs (AMD EPYC, Intel Xeon).", "the guest in the host's atoms' places, on the learned potential PET-MAD-S 1.6, 3 runs (109 atoms): 796 to 1,081 s each on 32 vCPUs (AMD EPYC, Intel Xeon).", "r²SCAN single points of the guest's gas or crystal, in VASP (12 atoms): 258 s on 16 vCPUs (AMD EPYC).", "PBEsol single points of the guest's gas or crystal, in VASP (12 atoms): 180 s on 16 vCPUs (AMD EPYC).", "RPBE single points of the guest's gas or crystal, in VASP (12 atoms): 163 s on 16 vCPUs (AMD EPYC)."]}